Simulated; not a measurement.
{"formula": "Sr2SnO4", "space_group": "P4_2/ncm", "property": "refractive index and optical absorption", "method": {"name": "r²SCAN by independent particles, moved to HSE06's gap, without excitons, local fields, phonons or spin–orbit coupling", "program": "dft", "known_error": "In our tests on 54 crystals with direct gaps over 1.2 eV, it missed the refractive index measured below the gap by 3% on average, while Abbe numbers were about a quarter too high, and absorption near the edge was often only half the measured."}, "notes": ["The remaining notes are on the crystal's structure and ground state.", "The gap in r²SCAN is typically 20 to 30% too narrow, by our tests."], "structure": {"origin_choice": 2, "cell": {"a": 5.772, "c": 12.501}, "sites": [["Sr", "8i", 0.0117, 0.0117, 0.1468], ["Sn", "4c", 0, 0, 0.5], ["O", "4a", 0.75, 0.25, 0], ["O", "4e", 0.25, 0.25, 0.4752], ["O", "8i", 0.0365, 0.0365, 0.6628]], "relaxed_in": "r²SCAN", "starting_structure": "a calculated one from the Materials Project"}, "values": {"refractive_index_at_long_wavelengths": 1.86, "electronic_permittivity": 3.44, "refractive_index_at_589_nm": 1.89, "refractive_index_at_589_nm_by_polarisation": {"across c": 1.88, "along c": 1.9}, "birefringence_at_long_wavelengths": 0.021, "birefringence_at_589_nm": 0.022, "abbe_number": 40, "onset_of_direct_absorption_at_1_per_μm_eV": 4.86, "onset_above_band_gap_eV": 0.29, "onset_of_direct_absorption_at_10_per_μm_eV": 5.57, "direct_absorption_at_589_nm_per_μm": 0, "efficiency_of_an_ideal_solar_cell_0.5_μm_thick_by_direct_absorption_percent": 0.0}, "ground_state": {"method": "r²SCAN", "program": "dft", "energy_above_hull_meV_per_atom": 0, "magnetic_order": "none"}, "notes_on_the_results": {"notes": ["Every transition is moved up by 0.95 eV, which makes the least direct gap 4.57 eV, as in HSE06. That is also its band gap.", "The transition across r²SCAN's least direct gap, at Γ, is forbidden or nearly so: its Kane energy 2|p|²/m is under 0.01 eV. The first transition at that point whose mean Kane energy is 1 eV or more lies 0.27 eV higher.", "Some polarisation reaches 1 per μm at 4.85 eV, and at 4.99 eV all of them do, a spread of 0.14 eV. By axis, it is first reached at 4.85 eV across c and 4.99 eV along c.", "Up to 12 eV, the mean ε₂, smoothed, has peaks of 4.1 at 7.9 eV and 4.8 at 9.9 eV.", "The onsets share the error of HSE06's gap. In our tests on crystals other than halides to which it gave 4 to 6 eV, HSE06 missed 14 measured band gaps by 0.4 eV on average, nearly always too narrow, and 28 edges of absorption by as much, either way."]}, "run_times": {"this_property": ["HSE06 single point with band energies (28 atoms, 16 k-points, bands at 1 k-point): 1.9 min on 16 vCPUs (AMD EPYC).", "r²SCAN single point with independent-particle optics, 2 runs (28 atoms, 75 k-points): 21 s (1 k-point for the optics, 90 empty bands) and 4.6 min (128 empty bands) on 4 vCPUs (AMD EPYC).", "Together these used 50 vCPU-minutes."]}}